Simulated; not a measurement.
{"formula": "Sr2CaPd4Bi3", "space_group": "P-4m2", "property": "electric field gradients and quadrupole couplings", "method": {"name": "r²SCAN+rVV10", "program": "our DFT code", "known_error": "In our tests on 74 crystals, 83 quadrupole couplings of various elements lay typically 10% from the measured ones, and within 25% four times in five, though small ones can be far off."}, "notes": ["The gradients are for atoms at rest. Vzz is the tensor's principal value of largest size. A coupling is the size of eQVzz/h, for the isotope's tabulated quadrupole moment Q (Stone, IAEA, INDC(NDS)-0833, 2021, and for Bi arXiv:2503.19488). A site's number counts its element's sites in the structure's order. The gradients are calculated with harder PAW data than usual, which can change the gradients at elements other than Bi by about a tenth.", "Spin–orbit coupling is left out, which can move the gradients at and beside Bi. In our tests it moved some heavy elements' by next to nothing, and Bi's in Bi₂Se₃ by over half."], "caution": "Some of these results are doubtful; see the notes after them.", "structure": {"cell": {"a": 4.707, "c": 11.372}, "sites": [["Sr", "2g", 0, 0.5, 0.276], ["Ca", "1a", 0, 0, 0], ["Pd", "1c", 0.5, 0.5, 0.5], ["Pd", "1d", 0, 0, 0.5], ["Pd", "2g", 0, 0.5, 0.8608], ["Bi", "1b", 0.5, 0.5, 0], ["Bi", "2g", 0, 0.5, 0.6261]], "relaxed_in": "r²SCAN+rVV10", "starting_structure": "a calculated one from the Alexandria database"}, "values": {"sites": {"Sr": {"Vzz_1e21_V_per_m2": 1.79, "asymmetry": 0.04, "isotope": "87Sr", "quadrupole_coupling_size_MHz": 13.2, "highest_NQR_line_MHz": 2.2}, "Ca": {"Vzz_1e21_V_per_m2": 2.99, "asymmetry": 0.0, "isotope": "43Ca", "quadrupole_coupling_size_MHz": 2.95, "highest_NQR_line_MHz": 0.632}, "Pd1": {"Vzz_1e21_V_per_m2": 1.99, "asymmetry": 0.0, "isotope": "105Pd", "quadrupole_coupling_size_MHz": 31.7, "highest_NQR_line_MHz": 9.51}, "Pd2": {"Vzz_1e21_V_per_m2": 1.75, "asymmetry": 0.0, "isotope": "105Pd", "quadrupole_coupling_size_MHz": 27.9, "highest_NQR_line_MHz": 8.37}, "Pd3": {"Vzz_1e21_V_per_m2": 15.2, "asymmetry": 0.3, "isotope": "105Pd", "quadrupole_coupling_size_MHz": 242, "highest_NQR_line_MHz": 71.5}, "Bi1": {"Vzz_1e21_V_per_m2": 30.3, "asymmetry": 0.0, "Vzz_axis": "along c", "isotope": "209Bi", "quadrupole_coupling_size_MHz": 309, "highest_NQR_line_MHz": 51.6}, "Bi2": {"Vzz_1e21_V_per_m2": -4.44, "asymmetry": 0.36, "Vzz_axis": "at right angles to c", "isotope": "209Bi", "quadrupole_coupling_size_MHz": 45.3, "highest_NQR_line_MHz": 7.47}}}, "ground_state": {"method": "r²SCAN+rVV10", "program": "our DFT code", "energy_above_hull_meV_per_atom": 57, "magnetic_order": "none"}, "notes_on_the_results": {"notes": ["At Bi2, a coarser mesh of k-points changes the gradient by 5%.", "By Löwdin's projections, Bi1's p orbital along the axis of Vzz holds 1.17 electrons, and the two across it 1.29 each on average; Bi2's p orbital along the axis of Vzz holds 1.21 electrons, and the two across it 1.16 each on average. These counts move charge from anions to cations, so they compare only between sites with like neighbours, and to about 0.03 electron. In our tests an imbalance of under 0.2 electron followed the gradient poorly.", "The gradient at Pd1, Pd2 and Pd3 is what is left of large parts that cancel. In our repeats of gradients over 0.3 × 10²¹ V/m² that passed our other checks, our DFT code's and VASP's sizes differed by over a quarter at 3 of 36 sites of Pd and 12 of 55 of Pt.", "At Sr, Ca, Pd1, Pd2 and Pd3, a coarser mesh of k-points may change the gradient by up to a quarter, or by 0.04 × 10²¹ V/m² where it is small."]}, "run_times": {"this_property": ["Our DFT code, r²SCAN+rVV10 single point with electric field gradients, 2 runs (10 atoms, 800 eV cutoff): 67 s (726 k-points) and 1.8 min (1,568 k-points) on 16 vCPUs (AMD EPYC).", "Our DFT code, r²SCAN+rVV10 single point (10 atoms, 384 k-points): 63 s on 4 vCPUs (AMD EPYC).", "Together these used 51 vCPU-minutes."]}}